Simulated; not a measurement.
{"film": "amorphous InGaZnO₄ (cooled at 3 K/ps)", "defect": "one added H", "method": "Plane-wave PAW DFT in VASP 6.6.1, with the potentials In_d, Ga_d_GW, Zn, O and H, at 450 eV, in a periodic amorphous cell of about 72 metal atoms, made self-consistent at the one k-point (¼, ¼, ¼). Each run begins with a rough one in PBEsol, which in a charged cell gives a BRMIX warning, as it starts from neutral atoms. Every run is a single point at a structure that r²SCAN relaxed in our DFT code, in a cell that a learned potential had quenched. A defect's structure is a minimum from a search about one site. It needn't be the lowest there, nor its charge the stable one. The cell has one defect for about 100 O, and a uniform background cancels any charge. Its O are matched to the perfect film's by the least movement, which also names any vacant site, and a distance from the defect is from the nearest of that site and its H. The O K edge is the absorption of X-rays by one O's 1s electron, in the dipole approximation, as the mean of three polarisations. The cell is made self-consistent, without spin, with a whole 1s electron or half of one taken from that O and from the cell, in the meta-GGA r²SCAN or LAK. With that density held, the empty levels are found at four special k-points. A line's energy is its level, plus the cost in total energy of the whole hole in the same functional, plus one constant for each method, which puts crystalline ZnO's highest peak at 537.6 eV, the median of seven published spectra, which span 1.1 eV. Lines are Gaussians, 1 eV wide at half height, and there are no vibrations or excitations of a second electron. Everything is for 528 to 548 eV. The edge is where the cross-section first reaches 0.25 Mb, the mean energy is weighted by it, and a peak is a maximum that stands out by 3% of the highest. An initial-state shift is the depth of r²SCAN's 1s level with no hole, less the mean in the perfect cell. For that, the levels of the half of the atoms that lie furthest from the defect are aligned with the perfect cell's. The O is the hydroxyl's, or at a vacancy the one within 4 Å whose level the vacancy changes most, up or down. It's compared with the O at the same site of the perfect film. A film's spectrum would be the mean over all its O. The initial-state shifts aren't corrected for the charged defect's periodic images or background. In, Ga and Zn count as bonded to O within 2.65, 2.35 and 2.5 Å, and to H within 2.45, 2.2 and 2.25, and H to O within 1.3.", "film's_making": "The film is modelled by 8 cubic, periodic and stoichiometric cells of 168 atoms, with no surface and no hydrogen of their own. A learned potential cooled each from a melt, at 3 K/ps from 1,900 to 700 K, at no pressure. r²SCAN relaxed the cells to zero pressure, though a cube keeps a shear stress of about 1 GPa, and aged them: it put a vacancy (neutral, and +2) or a proton at each O, or a hydride beside each metal atom, relaxed, undid that and relaxed again, and kept any form that was over 0.04 eV lower with no O–O or metal–metal bond. A wider search can still find lower ones. A sputtered or ALD film isn't made so, and its structure may differ.", "known_errors": "At three sites in r²SCAN with a whole hole, a 3×3×3 mesh in place of the four k-points changed the cross-section by 1% on average, and moved the edge and peaks by at most 0.1 eV, though a faint peak can come or go. No larger cell was tried, and no second code has repeated a spectrum.", "lab_check": "Six measured peaks of crystalline β-Ga₂O₃, In₂O₃ and Mg(OH)₂ were compared with our nearest ones. On the scale that we had fixed beforehand, from the highest peaks of ZnO and MgO, r²SCAN's with a whole hole were 1.0 eV off on average, or 30% of the peaks' spacing, which misses our bar of 15%. That matched different peaks of MgO, so after seeing the spectra we set the scale here on ZnO alone. On it the miss is 0.5 eV (15%) with a whole hole in either functional, which is no fresh test. Half a hole does as well on the oxides, but gives no separate first peak in the hydroxide. The heights weren't checked, and we found no measured spectrum of a film like these or of a defect.", "series": "O K edges: added H atoms in amorphous InGaZnO₄ (cooled at 3 K/ps)", "cell": {"name": "cell 7, site 105", "atoms_with_no_defect": "In24 Ga24 Zn24 O96", "side_Å": 12.9, "film's_density_g/cm³": 5.88}, "charge": "+1", "hydrogen_is": "a hydroxyl", "atoms_within_4_Å_of_the_defect_or_described_below,_by_their_numbers_in_this_cell,_xyz_in_Å": "H 168: 0.00 0.00 0.00; O 138: 0.39 -0.25 0.85; O 105: -1.19 1.07 -1.23; Zn 67: 0.82 1.47 1.96; Ga 45: 1.86 -1.38 1.18; Zn 55: -1.32 -1.81 1.45; O 91: -1.48 -2.29 -0.36; In 9: 0.53 0.87 -2.56; O 95: 1.17 2.45 -0.97; O 144: -0.79 2.50 1.52; O 121: 2.16 -0.44 -2.16; In 11: -0.84 3.04 -0.58; Ga 32: -2.96 0.64 -1.13; O 104: -1.48 -0.56 2.88; O 117: 1.35 -3.06 0.63; O 152: -3.39 0.73 0.64; Zn 59: 0.01 -3.45 -0.79; O 147: 2.71 1.55 1.69; O 154: 1.74 -1.21 2.99; O 134: -0.46 -0.54 -3.74; O 92: 3.60 -1.14 0.67; In 20: -2.51 1.62 2.43", "about_this_form": ["The film doesn't go back once this defect is undone, so its changes include a lasting rearrangement."], "O": "atom 138", "is": "a hydroxyl's O", "neighbours_(and_how_many_O_each_metal_has)": "Ga at 1.88 Å (4 O), Zn at 2.09 Å (4 O), Zn at 2.39 Å (4 O); H at 0.974 Å", "from_the_defect_Å": 0.97, "in_the_perfect_film": "Ga at 1.83 Å (4 O), Zn at 1.88 Å (4 O), Zn at 2.02 Å (4 O)", "moved_from_there_Å": 0.54, "initial-state_shift_in_r²SCAN_eV": 0.93, "of_which_the_change_from_the_perfect_film_eV": 1.41, "absorption_in_the_perfect_film": {"cross-section_in_Mb_at_every_0.5_eV_from_528_eV": {"r²SCAN, whole hole": "0.00 0.00 0.00 0.00 0.00 0.02 0.06 0.13 0.22 0.38 0.57 0.79 1.07 1.16 0.95 0.84 0.90 0.87 0.76 0.66 0.59 0.56 0.53 0.54 0.54 0.50 0.46 0.47 0.52 0.53 0.48 0.44 0.40 0.35 0.32 0.33 0.34 0.35 0.40 0.41 0.40", "r²SCAN, half a hole": "0.00 0.00 0.00 0.00 0.02 0.05 0.09 0.15 0.23 0.32 0.43 0.65 0.95 1.08 1.01 1.02 1.06 1.03 0.94 0.87 0.80 0.71 0.69 0.71 0.67 0.60 0.56 0.62 0.67 0.63 0.58 0.54 0.49 0.42 0.40 0.39 0.40 0.45 0.46 0.45 0.45", "LAK, whole hole": "0.00 0.00 0.00 0.00 0.01 0.03 0.07 0.13 0.24 0.41 0.61 0.83 1.06 1.08 0.89 0.85 0.90 0.83 0.71 0.61 0.54 0.52 0.50 0.52 0.53 0.49 0.46 0.47 0.52 0.52 0.49 0.44 0.39 0.34 0.31 0.31 0.33 0.35 0.39 0.39 0.38"}, "peaks_in_eV_(and_Mb)": {"r²SCAN, whole hole": "534.4 (1.17), 536.1 (0.91), 542.2 (0.54)", "r²SCAN, half a hole": "534.4 (1.08), 536.1 (1.06), 542.0 (0.67)", "LAK, whole hole": "534.3 (1.11), 536.0 (0.90), 539.8 (0.53), 542.2 (0.52)"}, "edge_eV": {"r²SCAN, whole hole": 532.11, "r²SCAN, half a hole": 532.09, "LAK, whole hole": 532.05}, "mean_energy_eV": {"r²SCAN, whole hole": 538.65, "r²SCAN, half a hole": 538.98, "LAK, whole hole": 538.6}}, "absorption_with_the_defect": {"cross-section_in_Mb_at_every_0.5_eV_from_528_eV": {"r²SCAN, whole hole": "0.00 0.00 0.00 0.00 0.00 0.00 0.00 0.00 0.00 0.02 0.06 0.14 0.30 0.55 0.78 1.04 1.29 1.23 1.12 1.12 1.07 0.96 0.83 0.75 0.75 0.83 0.83 0.69 0.59 0.51 0.47 0.42 0.38 0.35 0.34 0.33 0.33 0.33 0.32 0.33 0.35", "r²SCAN, half a hole": "0.00 0.00 0.00 0.00 0.00 0.00 0.00 0.00 0.01 0.03 0.06 0.12 0.23 0.38 0.55 0.78 0.92 0.97 0.96 0.99 1.07 1.03 0.92 0.91 0.97 1.15 1.20 1.06 0.92 0.82 0.68 0.57 0.49 0.45 0.43 0.43 0.43 0.40 0.40 0.39 0.39", "LAK, whole hole": "0.00 0.00 0.00 0.00 0.00 0.00 0.00 0.00 0.00 0.02 0.07 0.15 0.31 0.57 0.82 1.07 1.31 1.22 1.06 1.05 1.04 0.94 0.82 0.74 0.74 0.80 0.79 0.65 0.57 0.50 0.46 0.41 0.37 0.34 0.33 0.34 0.34 0.34 0.32 0.33 0.34"}, "peaks_in_eV_(and_Mb)": {"r²SCAN, whole hole": "536.1 (1.31), 540.7 (0.85)", "r²SCAN, half a hole": "538.1 (1.08), 540.8 (1.22)", "LAK, whole hole": "536.1 (1.32), 540.7 (0.82)"}, "edge_eV": {"r²SCAN, whole hole": 533.89, "r²SCAN, half a hole": 534.06, "LAK, whole hole": 533.85}, "mean_energy_eV": {"r²SCAN, whole hole": 539.44, "r²SCAN, half a hole": 540.17, "LAK, whole hole": 539.41}}, "change_from_the_perfect_film_eV": {"edge": {"r²SCAN, whole hole": 1.78, "r²SCAN, half a hole": 1.97, "LAK, whole hole": 1.8}, "mean energy": {"r²SCAN, whole hole": 0.79, "r²SCAN, half a hole": 1.2, "LAK, whole hole": 0.8}}, "run_times": ["r²SCAN ground state, with core levels and field gradients, in VASP, 2 runs (168 to 169 atoms): 711 to 1,044 s each on 16 vCPUs (Intel Xeon).", "r²SCAN single point with a core hole, and its absorption at that density, in VASP, 2 runs (168 to 169 atoms): 2,147 to 2,315 s each on 16 vCPUs (AMD EPYC, Intel Xeon).", "r²SCAN single point with half a core hole, and its absorption at that density, in VASP, 2 runs (168 to 169 atoms): 2,383 to 2,579 s each on 16 vCPUs (AMD EPYC).", "LAK single point with a core hole, and its absorption at that density, in VASP, 2 runs (168 to 169 atoms): 1,962 to 2,916 s each on 16 vCPUs (AMD EPYC, Intel Xeon).", "LAK ground state, with core levels and field gradients, in VASP, 2 runs (168 to 169 atoms): 770 to 1,050 s each on 16 vCPUs (Intel Xeon)."]}